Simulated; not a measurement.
{"formula": "CoSb2O3Br2", "space_group": "P-1", "property": "one free layer's structure and bands, and the energy to peel it off the crystal", "method": {"name": "r²SCAN+U+rVV10 (U = 2.3 eV on Co), with HSE06 for the gap that is marked so", "program": "dft", "known_error": "Layers with moments or a Hubbard U are all but untested against measurement, and in our tests of r²SCAN+rVV10 on others its exfoliation energies lay within the wide scatter of measurements for three crystals and 35% under the one measurement for a fourth, the gaps of 11 monolayers were on average a fifth narrower than tunnelling spectra give on a substrate (which itself narrows them), and the ionisation energies of three dichalcogenides were within 0.15 eV of the usual values on a substrate, so that with the narrow gaps their affinities came out 0.4 to 0.6 eV too large, while wide-gap BN's ionisation energy was 1.5 eV too small. Those tests were all without HSE06."}, "notes": ["Here k is in the reciprocal vectors of the layer's cell.", "The layer's gap and levels depend on the Hubbard U, and on the program: in our tests on three such layers, two programs' gaps differed by 0.03 to 0.5 eV.", "The layer's other figures leave out spin–orbit coupling.", "The free layer keeps the order of spins that it has within the crystal, and no other was tried.", "The shortest contact between the crystal's layers is Br–Br.", "The layer was relaxed with about 14 Å of vacuum between its images, keeping its symmetry, and wasn't tested for distortions or unstable vibrations. Its cell is converged to about 0.3% by its stress, with any steps made between relaxations in fixed cells.", "The space group and the ground state are the bulk crystal's, as are the sizes of the errors in the later notes, though their warnings about the method hold for the layer too.", "The remaining notes are on the crystal's structure and ground state.", "In our tests on oxides, the gap in r²SCAN with a U missed measured ones by 0.5 eV on average, and was about as often too wide as too narrow.", "r²SCAN+U+rVV10 can choose the wrong magnetic order, or give one to a crystal that really has none."], "caution": "Some of these results are doubtful; see the notes after them.", "values": {"exfoliation_energy_meV_per_Å2": 16.3, "exfoliation_energy_meV_per_atom": 43, "layer_band_gap_eV": 3.03, "layer_gap_is_direct": true, "layer_valence_top_at": "k = (0.5, 0)", "layer_conduction_bottom_at": "k = (0.5, 0)", "layer_band_gap_hse06_eV": 3.62, "layer_band_gap_with_spin_orbit_eV": 2.97, "layer_ionisation_energy_eV": 6.47, "layer_electron_affinity_eV": 3.44, "layer_magnetic_order": "antiferromagnetic", "layer_thickness_between_outermost_nuclei_Å": 5.91, "layer_strain_when_freed_percent": {"least": -1.9, "greatest": 1.1}, "layer_spacing_in_the_crystal_Å": 7.74, "shortest_contact_between_layers_Å": 3.75}, "structure": {"free_layer": {"layer_group_in_its_standard_setting": "p-1", "cell": {"a": 5.205, "b": 8.023, "gamma": 96.1}, "columns": ["element", "x", "y", "height_Å", "moment_within_its_sphere_μB"], "atoms": [["Co", 0.9791, 0.7838, -0.092, -2.54], ["Co", 0.0209, 0.2162, 0.092, 2.54], ["Sb", 0.4742, 0.9729, -1.619, 0.0], ["Sb", 0.4485, 0.5275, -1.552, 0.0], ["Sb", 0.5515, 0.4725, 1.552, 0.0], ["Sb", 0.5258, 0.0271, 1.619, 0.0], ["O", 0.3066, 0.7435, -1.078, -0.02], ["O", 0.7222, 0.58, -0.133, -0.04], ["O", 0.7373, 0.9672, -0.13, -0.01], ["O", 0.2627, 0.0328, 0.13, 0.01], ["O", 0.2778, 0.42, 0.133, 0.04], ["O", 0.6934, 0.2565, 1.078, 0.02], ["Br", 0.8212, 0.787, -2.954, -0.02], ["Br", 0.918, 0.271, -2.302, 0.04], ["Br", 0.082, 0.729, 2.302, -0.04], ["Br", 0.1788, 0.213, 2.954, 0.02]], "relaxed_in": "r²SCAN+U+rVV10 (U = 2.3 eV on Co)"}, "bulk_crystal": {"cell": {"a": 5.28, "b": 8.001, "c": 7.845, "alpha": 88.71, "beta": 80.69, "gamma": 82.48}, "sites": [["Co", "2i", 0.0225, 0.288, 0.4846], ["Sb", "2i", 0.3988, 0.9735, 0.7002], ["Sb", "2i", 0.4284, 0.5273, 0.7086], ["O", "2i", 0.2653, 0.471, 0.4866], ["O", "2i", 0.2767, 0.7589, 0.6386], ["O", "2i", 0.2847, 0.0837, 0.4834], ["Br", "2i", 0.1519, 0.7809, 0.2055], ["Br", "2i", 0.2485, 0.297, 0.1309]], "relaxed_in": "r²SCAN+U+rVV10 (U = 2.3 eV on Co)", "starting_structure": "a calculated one from the Materials Project"}}, "ground_state": {"method": "r²SCAN+U+rVV10", "program": "dft", "energy_above_hull_meV_per_atom": 0, "magnetic_order": "antiferromagnetic"}, "notes_on_the_results": {"notes": ["Where the edges lie is less sure than the gap, since other valleys may come close.", "In HSE06, by the DFT code, at the same positions and without spin–orbit coupling, the layer's gap is 3.62 eV. The crystal's gap in HSE06 is 3.50 eV.", "In the DFT code's r²SCAN+U+rVV10, the layer's gap is 2.97 eV with spin–orbit coupling and 3.03 eV without. The run with the coupling was started with the spins along the layer's normal.", "Its electrons with a Hubbard U keep the orbitals that they fill in the crystal."]}, "run_times": {"this_property": ["r²SCAN+U+rVV10 single point, 10 runs (spin-polarised): from 23 s to 44 s (both of those: 32 atoms, 30 k-points) on 16 vCPUs (AMD EPYC), summing to 4.9 min.", "r²SCAN+U+rVV10 relaxation in a fixed cell, 5 runs (16 atoms, 15 k-points, spin-polarised, cell with vacuum): from 40 s (6 steps) to 72 s (7 steps) on 16 vCPUs (AMD EPYC), summing to 4.1 min.", "r²SCAN+U+rVV10 single point with band energies, 5 runs (16 atoms, spin-polarised, cell with vacuum): from 31 s (12 k-points, bands at 14 k-points) to 88 s (15 k-points, bands at 80 k-points) on 16 vCPUs (AMD EPYC), summing to 4.7 min.", "HSE06 single point with band energies, 2 runs (bands at 3 k-points, spin-polarised): 99 s (16 atoms, 8 k-points, cell with vacuum) and 1.9 min (32 atoms, 16 k-points) on 32 vCPUs (AMD EPYC).", "r²SCAN+U+rVV10+SOC single point with band energies (16 atoms, 12 k-points, bands at 14 k-points, cell with vacuum): 4.9 min on 16 vCPUs (AMD EPYC).", "Together these used 6.8 vCPU-hours."]}}